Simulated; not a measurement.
{"formula": "HgAl2Se4", "space_group": "Fd-3m", "property": "large polarons", "method": {"name": "r²SCAN, by Fröhlich's model and Feynman's solution of it, from the band masses, the Born charges and the vibrations at Γ", "program": "dft", "known_error": "In our tests on six simple semiconductors and halides, the electrons' coupling lay within 20% of the value that follows from measurements in five (listed by Devreese, arXiv:cond-mat/0004497) and was half of it in CuCl (whose measured phonon we took from memory), and holes, edges of d or f bands and compounds of Pb, Bi or Po weren't tested."}, "notes": ["Spin–orbit coupling is left out. Where an edge is made of the levels of Hg or Se, other than s levels, it can change that carrier's mass severalfold, and the other values change with the mass.", "Masses are in electron masses, at the polar phonons' energy from each band edge, and α is the Fröhlich coupling. The model leaves out short-range forces, which can trap a carrier whatever its α.", "Here k is in the reciprocal vectors of the cell that is given.", "The remaining notes are on the crystal's structure and ground state.", "A real form can lie above another if it is made at high pressure or temperature. DFT can also misrank two forms, as r²SCAN puts rutile above anatase, and hcp Co above bcc.", "With spin–orbit coupling a gap in r²SCAN is usually too narrow, so it needn't be nearer the real one than the gap without."], "caution": "Some of these results are doubtful; see the notes after them.", "structure": {"origin_choice": 2, "cell": {"a": 10.89}, "sites": [["Hg", "8a", 0.125, 0.125, 0.125], ["Al", "16d", 0.5, 0.5, 0.5], ["Se", "32e", 0.2642, 0.2642, 0.2642]], "relaxed_in": "r²SCAN", "starting_structure": "a calculated one from the Materials Project"}, "values": {"electron_frohlich_coupling": 0.326, "electron_polaron_binding_meV": 8.9, "electron_polaron_mass_m_e": 0.075, "hole_frohlich_coupling": null, "hole_polaron_binding_meV": null, "hole_polaron_mass_m_e": null, "mean_longitudinal_polar_phonon_meV": 27}, "ground_state": {"method": "r²SCAN", "program": "dft", "energy_above_hull_meV_per_atom": 55, "magnetic_order": "none"}, "notes_on_the_results": {"notes": ["ε∞ is 8.70 and ε₀ is 15.9, and 1/ε∞ − 1/ε₀, as a mean over directions, is 0.0522. The longitudinal polar modes that screen most lie between 7 and 45 meV. One mean stands for them only roughly.", "Electrons, at Γ: the conductivity mass is 0.071, and α uses ⟨√m⟩² = 0.069. Summed over the polar modes, α is 0.33, and with a mean phonon of 27 meV the length √(ħ/2mω) is 45.1 Å. The polaron is bound by 8.9 meV, and its mass is 0.075.", "Holes, at a point near k = (0.29, 0.29, 0): the conductivity mass is 0.56, and α uses ⟨√m⟩² = 0.77. Summed over the polar modes, α is 1.10, and with a mean phonon of 27 meV the length √(ħ/2mω) is 13.4 Å. The polaron is bound by 30.3 meV, and its mass is 0.76. With the band's anisotropy, the coupling adds to the polaron's mass, to first order, as α = 1.70 would in a round band. By direction and band, the masses run from about 0.21 to 7.9 or more, so one mass stands for them only roughly. The conductivity mass and the polaron's mass are unsure, since they depend on how the band is interpolated and averaged between the calculated directions. The band is no ellipsoid, and by a rough estimate its warping could change the polaron's mass by a tenth to a fifth. None of these numbers for the holes counts as a value, since in some directions their band turns back short of the energy at which its mass is fitted, so that the fitted masses jump from one direction to the next, and since in r²SCAN another valley at Γ, or a flat stretch of the band, lies within 0.05 eV of their edge, and the model leaves that out.", "Each band within 0.12 eV of an edge is calculated out to 0.4 Å⁻¹ from it, and interpolated smoothly between the calculated directions. The conductivity mass is from the carriers' mean squared speed in those bands, by Boltzmann's weights. Their kT is set to two fifths of the phonons' energy, so that a parabolic band's current would be carried at that energy.", "For the coupling and the range of masses, a band is taken as a parabola in each direction, which understates α and the polaron's mass where it flattens further out. Where it doesn't reach the phonons' energy, the parabola is fitted where it comes nearest to that, and is rough. In the coupling, a split-off band counts by its Boltzmann factor at 300 K, or is left out if it's over 0.04 eV away and flat in some direction. A polaron's mass is the conductivity mass times the factor that Feynman's whole solution gives for the ellipsoid that best fits its band.", "With so narrow a calculated gap, ε∞ and a light band's mass can be far off, and the polarons' values with them.", "The remaining notes are on the crystal's structure and ground state.", "The crystal lies 55 meV per atom above another structure of this formula, a measured one (COD 1537368) in space group I-4.", "Without spin–orbit coupling, a narrow gap in r²SCAN of a compound of Sb, Te, Hg or Tl can be too wide as well as too narrow."]}, "run_times": {"this_property": ["r²SCAN DFPT Γ-point phonons, permittivity and Born charges with their ground state (14 atoms, 4×4×4 k-mesh, further k-points of its own for the field's response): 50 s on 16 vCPUs (Intel Xeon).", "r²SCAN single point with band energies, 2 runs (14 atoms, 4×4×4 k-mesh): 11 s (bands at 49 k-points) and 23 s (bands at 106 k-points) on 16 vCPUs (Intel Xeon).", "r²SCAN single point with band energies, 3 runs (14 atoms, 4×4×4 k-mesh): from 7 s to 8 s (both of those: bands at 2 k-points) on 4 vCPUs (Intel Xeon), summing to 23 s.", "Together these used 24 vCPU-minutes."]}}